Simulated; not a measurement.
{"formula": "Co2Zn", "space_group": "I4/mmm", "property": "band gap", "method": {"name": "HSE06, without phonons or spin–orbit coupling", "program": "dft", "known_error": "In our tests HSE06 closed several narrow gaps, of up to 0.3 eV, and an optical one of 0.75 eV. A zero can also be false where the real crystal has a lower symmetry."}, "notes": ["The remaining notes are on the crystal's structure and ground state.", "r²SCAN puts the magnetic metals Cr, Fe and Co too low in energy beside many of their compounds, so one that has been made can seem unstable, most of all where that element is among its competing phases.", "r²SCAN can give a metal moments that are too large, or that the real one lacks, and can choose the wrong order."], "caution": "The crystal's structure or ground state is in some doubt; see the notes after the results.", "structure": {"cell": {"a": 2.857, "c": 8.615}, "sites": [["Co", "4e", 0, 0, 0.3201], ["Zn", "2a", 0, 0, 0]], "relaxed_in": "r²SCAN", "starting_structure": "a calculated one from the Alexandria database"}, "values": {"band_gap_eV": 0.0}, "ground_state": {"method": "r²SCAN", "program": "dft", "energy_above_hull_meV_per_atom": 58, "band_gap_eV": 0.0, "magnetic_order": "ferromagnetic"}, "notes_on_the_results": {"notes": ["Neither spin has a gap at the Fermi level in HSE06.", "The remaining notes are on the crystal's structure and ground state.", "The crystal's relaxation moved far from the starting structure.", "The crystal's relaxation began in space group Immm with 3 atoms in the primitive cell, and ended within 0.03 Å of the higher symmetry of space group I4/mmm.", "Another structure of this formula, one from Alexandria in space group I4/mmm too, with much the same sites but 2% smaller in volume, lies 8 meV per atom below the crystal."]}, "run_times": {"this_property": ["HSE06 single point with band energies (3 atoms, 512 k-points, bands at 7 k-points, spin-polarised): 2.4 min on 16 vCPUs (AMD EPYC).", "HSE06 single point (3 atoms, 512 k-points, spin-polarised): 37 s on 16 vCPUs (AMD EPYC).", "Together these used 48 vCPU-minutes."]}}